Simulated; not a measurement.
{"formula": "Hg3SeS2", "space_group": "Cmc2_1", "property": "surface energy and work function", "of": {"face": "(1 0 0)", "termination": "HgS, with HgSe at 2.16 Å beneath it as cut"}, "method": {"name": "r²SCAN+rVV10 on a slab", "program": "dft"}, "notes": ["The cut breaks 7.9 Hg–S (2.56 Å) bonds per nm², for the two new faces together.", "The slab is bare and stoichiometric. A learned potential (PET-OMat) chose its cut and starting positions, from which r²SCAN+rVV10 relaxed it.", "The values leave out spin–orbit coupling."], "caution": "Some of these results are doubtful; see the notes after them.", "values": {"surface_energy_J_per_m2": null, "work_function_eV": null}, "structure": {"cell": {"a": 12.68, "b": 7.314, "c": 6.909}, "sites": [["Hg", "4a", 0, 0.1765, 0], ["Hg", "8b", 0.1714, 0.338, 0.4805], ["Se", "4a", 0, 0.1703, 0.613], ["S", "8b", 0.1686, 0.3351, 0.1106]], "relaxed_in": "r²SCAN+rVV10", "starting_structure": "a calculated one from the Alexandria database", "slab": {"atoms": 24, "thickness_A": 12.7, "surface_cell": {"a": 6.91, "b": 7.31, "gamma": 90.0}}}, "ground_state": {"method": "r²SCAN+rVV10", "program": "dft", "energy_above_hull_meV_per_atom": 40, "magnetic_order": "none"}, "notes_on_the_results": {"notes": ["More than 3.5 Å below the face, neighbouring atoms move 0.5 Å against each other as the slab relaxes, so it may no longer be a piece of this crystal. So its figures are unreliable, and none is given as a value.", "The remaining notes are on the crystal's structure and ground state.", "The ground state's bands, in r²SCAN+rVV10, touch or overlap only slightly, and that functional can close a real gap."], "on_the_method": {"known_error": "None applies, since it gives no value."}}, "run_times": {"this_property": ["The learned potential PET-OMat, first guess at the structure, which DFT may not use (12 atoms): 20 s on 4 vCPUs (AMD EPYC).", "The learned potential PET-OMat, screening and relaxations of candidate slabs, 3 runs (at most 112 atoms): from 87 s (1 face) to 3.7 min (12 faces) on 16 vCPUs, summing to 7.0 min.", "r²SCAN+rVV10 relaxation in a fixed cell, 4 runs (24 atoms, cell with vacuum): from 42 s (30 k-points, 7 steps) to 2.0 min (25 k-points, 6 steps) on 16 vCPUs (Intel Xeon), summing to 5.7 min.", "r²SCAN+rVV10 single point, 7 runs: from 29 s (12 atoms, 640 k-points) to 2.0 min (24 atoms, 64 k-points, cell with vacuum) on 16 vCPUs (Intel Xeon), summing to 8.1 min.", "r²SCAN+rVV10 single point with band energies (24 atoms, 64 k-points, bands at 20 k-points, cell with vacuum): 1.9 min on 16 vCPUs (Intel Xeon).", "Together these used 6.0 vCPU-hours.", "These runs were for 4 cuts of its faces together."]}}